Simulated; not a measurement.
{"formula": "CsHg5Cl11", "space_group": "C2/m", "property": "surface energy and band edges", "of": {"face": "(1 1 -1)", "termination": "half a plane of CsCl2, with Cl at 0.58 Å beneath it as cut"}, "method": {"name": "r²SCAN+rVV10 on a slab, with HSE06 for the band edges that are marked so", "program": "dft", "known_error": "In our tests on ten faces, ionisation energies were on average 0.4 eV off in HSE06 and 0.8 in r²SCAN, and up to 1.1 and 1.7 too low (MgO), and seven faces' affinities 0.3 and 0.4 eV off on average, and up to 0.9 and 1.2; the surface energy is untested."}, "notes": ["Layers, chains or molecules can stay where the learned potential left them, with forces under the limit, so the outer atoms' moves are unsure.", "The cut leaves half of one plane on each side, and a face that ends in a whole plane can have very different values.", "The cut breaks 7.6 Cs–Cl (3.31 to 4.08 Å) bonds per nm², besides 5.1 Hg–Cl (3.10 to 3.23 Å) contacts, for the two new faces together.", "The slab is bare and stoichiometric. A learned potential (PET-OMat) chose its cut and starting positions, from which r²SCAN+rVV10 relaxed it, with its middle held. A reconstruction may have been missed.", "The values leave out spin–orbit coupling.", "The remaining notes are on the crystal's structure and ground state.", "The gap of a halide in r²SCAN+rVV10 is typically 25 to 35% too narrow, by our tests."], "structure": {"cell": {"a": 11.666, "b": 13.979, "c": 6.624, "beta": 119.34}, "sites": [["Cs", "2a", 0, 0, 0], ["Hg", "2b", 0, 0.5, 0], ["Hg", "8j", 0.186, 0.1706, 0.6863], ["Cl", "2c", 0, 0, 0.5], ["Cl", "4i", 0.3476, 0, 0.6072], ["Cl", "8j", 0.0768, 0.2247, 0.3022], ["Cl", "8j", 0.204, 0.3757, 0.9256]], "relaxed_in": "r²SCAN+rVV10", "starting_structure": "a measured one from the Crystallography Open Database", "slab": {"atoms": 102, "thickness_A": 17.9, "surface_cell": {"a": 9.43, "b": 16.89, "gamma": 97.7}}}, "values": {"surface_energy_J_per_m2": 0.2, "ionisation_energy_eV": 6.99, "electron_affinity_eV": 3.95, "ionisation_energy_hse06_eV": 7.53, "electron_affinity_hse06_eV": 3.6, "gap_at_face_eV": 3.05, "tensile_surface_stress_averaged_over_directions_N_per_m": 0.1, "outer_atoms_move_out_from_slab_middle_A": {"Cl": -0.02, "Cs": 0.02}}, "ground_state": {"method": "r²SCAN+rVV10", "program": "dft", "energy_above_hull_meV_per_atom": 0, "magnetic_order": "none"}, "run_times": {"this_property": ["The learned potential PET-OMat, first guess at the structure, which DFT may not use (17 atoms): 12 s on 4 vCPUs (AMD EPYC).", "The learned potential PET-OMat, screening and relaxations of candidate slabs, 3 runs (at most 128 atoms): from 2.6 min (1 face) to 12 min (17 faces) on 16 vCPUs (AMD EPYC), summing to 18 min.", "r²SCAN+rVV10 relaxation in a fixed cell (34 atoms, 6 k-points, cell with vacuum, 8 steps): 55 s on 4 vCPUs (AMD EPYC 9R45).", "r²SCAN+rVV10 relaxation in a fixed cell, 7 runs (cell with vacuum): from 35 s (51 atoms, 6 k-points, 5 steps) to 95 s (102 atoms, 2 k-points, 5 steps) on 16 vCPUs (AMD EPYC), summing to 6.2 min.", "r²SCAN+rVV10 single point, 15 runs: from 11 s (34 atoms, 4 k-points, cell with vacuum) to 1.8 min (102 atoms, 6 k-points, cell with vacuum) on 16 vCPUs (AMD EPYC), summing to 7.9 min.", "r²SCAN+rVV10 single point, 2 runs (17 atoms): 14 s (32 k-points) and 19 s (36 k-points) on 4 vCPUs (AMD EPYC).", "r²SCAN+rVV10 single point with band energies, 4 runs (cell with vacuum): from 46 s (51 atoms, 8 k-points, bands at 17 k-points) to 4.1 min (102 atoms, 6 k-points, bands at 14 k-points) on 16 vCPUs (AMD EPYC), summing to 7.5 min.", "r²SCAN+rVV10 single point with band energies, 2 runs (17 atoms, bands at 1 k-point): 13 s (12 k-points) and 13 s (18 k-points) on 4 vCPUs (AMD EPYC).", "HSE06 single point with band energies (17 atoms, 12 k-points, bands at 2 k-points): 33 s on 16 vCPUs (AMD EPYC).", "HSE06 single point, 4 runs (cell with vacuum): from 50 s (34 atoms, 4 k-points) to 2.7 min (68 atoms, 2 k-points) on 16 vCPUs (AMD EPYC), summing to 5.5 min.", "Together these used 12 vCPU-hours.", "These runs were for 4 cuts of its faces together."]}}